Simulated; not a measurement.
{"formula": "Ga4As3P", "space_group": "P-43m", "property": "point defect", "of": {"defect": "As on Ga's site"}, "method": {"name": "HSE06 supercell at one k-point, with the atoms held where r²SCAN left them after a search in PBEsol, and corrected for its size", "program": "VASP 6.6.1, with our DFT code for the band gap and the permittivities, and pydefect 0.10.1 for the correction", "known_error": "This sort of defect wasn't checked systematically, but donors' levels deeper than 0.1 eV were 0.3 eV from measured ones on average, and anion vacancies' 0.5 eV."}, "notes": ["Charges from +2 to 0 were calculated, in a supercell of 48 atoms whose images lie 9.7 Å apart. There, at one mean-value k-point, away from Γ, VASP relaxed nine defect structures with PBEsol, and then, with r²SCAN, the best at each charge that the defect held. A relaxation stops, often at its first step in the second functional, once it is predicted to gain under 4 meV more in the first or 8 meV in the second, and that gain is counted. One that runs out of steps may have up to 50 meV left. The size correction (after Kumagai and Oba) uses a static permittivity of 12.9.", "Only the nearest neighbours are listed, so longer bonds may be left out.", "The remaining notes are on the crystal's structure and ground state.", "The gap in r²SCAN is typically 20 to 30% too narrow, by our tests."], "caution": "Some of these results are doubtful; see the notes after them.", "values": {"host_band_gap_eV": 1.67, "stable_charges": [2, 1, 0], "further_charges_may_be_stable": true, "transition_levels": [{"charges": "+2/+1", "above_valence_band_eV": 0.6, "below_conduction_band_eV": 1.07}, {"charges": "+1/0", "above_valence_band_eV": 0.94, "below_conduction_band_eV": 0.73}]}, "structure": {"cell": {"a": 5.611}, "sites": [["Ga", "4e", 0.2457, 0.2457, 0.2457], ["As", "3c", 0, 0.5, 0.5], ["P", "1a", 0, 0, 0]], "relaxed_in": "r²SCAN", "starting_structure": "an ordered model of a disordered alloy, made by putting other elements into a structure from the Materials Project or the Crystallography Open Database and relaxing it with the learned potential PET-OMat"}, "ground_state": {"method": "r²SCAN", "program": "our DFT code", "energy_above_hull_meV_per_atom": 5, "magnetic_order": "none"}, "notes_on_the_results": {"notes": ["VASP then ran HSE06 on three of the defect's structures and on the perfect cell, with the atoms held. Those are the states that were stable in r²SCAN or might become so, and the hybrid hasn't tested any other charge. The valence-band top is the perfect cell's highest level, moved by r²SCAN's step from its k-point to the true top, and the gap of 1.7 eV is HSE06's by our DFT code.", "As the Fermi level rises through the gap, the defect's charge goes from +2 to +1, then 0. (+2/+1) lies 0.60 eV above the valence-band top and 1.07 eV below the conduction-band bottom. (+1/0) lies 0.94 eV above the valence-band top and 0.73 eV below the conduction-band bottom. No negative state was found to be stable in the gap.", "Counting from the valence-band top, the study from r²SCAN's energies, in the same gap, has (+2/+1) at 0.43 eV; (+1/0) at 0.82 eV.", "At a charge of +2, it has 1 P at 2.38 Å and 3 As at 2.47 Å, where Ga had 1 P at 2.39 Å and 3 As at 2.44 Å. At a charge of +1, with one unpaired electron and 78% of the atoms' spin on one P and four As, it has 1 P at 2.49 Å and 3 As at 2.52 Å, where Ga had 1 P at 2.39 Å and 3 As at 2.44 Å. At a charge of 0, it has 3 As at 2.56 Å and 1 P at 2.63 Å, where Ga had 1 P at 2.39 Å and 3 As at 2.44 Å.", "No run was made at a negative charge, since the search stops where PBEsol shows no level of the defect's own for more electrons, so such a state isn't ruled out."]}, "run_times": {"this_property": ["Our DFT code, r²SCAN single point (8 atoms, 54 k-points): 6 s on 4 vCPUs (AMD EPYC).", "Our DFT code, HSE06 single point with band energies (8 atoms, 5×5×5 k-mesh, bands at 2 k-points): 35 s on 16 vCPUs (AMD EPYC).", "Our DFT code, r²SCAN single point with band energies (8 atoms, 5×5×5 k-mesh, bands at 4 k-points): 7 s on 4 vCPUs (AMD EPYC).", "Our DFT code, r²SCAN DFPT Γ-point phonons, permittivity and Born charges with their ground state (8 atoms, 128 k-points, 432-point k-mesh for the density and further k-points of its own for the field's response): 66 s on 16 vCPUs (AMD EPYC).", "pydefect, finite-size charge corrections, 8 runs: 2 to 3 s each on 4 vCPUs, summing to 18 s.", "Its runs, timed or not, include those on the perfect crystal, and the semilocal search for the defect's structures."]}}